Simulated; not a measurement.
{"formula": "La3Mg2Sn4", "space_group": "C2/m", "property": "relaxed structure and formation energy", "method": {"name": "r²SCAN", "program": "dft", "known_error": "On alloys and other crystals with few anions or none in our tests, it missed measured formation enthalpies by 0.05 eV per atom and volumes by 1.5% on average. Its competing phases and elements may have used any of our builds. Put on one zero, their energies agreed within 0.13 meV per atom in nine of ten, but about one magnetic run in fifty ended in another state."}, "notes": ["A learned potential took the relaxation's first steps, and DFT finished it. No distortion of lower symmetry was looked for, except any that an order of spins or orbitals brings, so the crystal may be unstable against one.", "The values with spin–orbit coupling rest on a further run, with no atom moved. All the others leave it out.", "The hull is built from a list of measured and predicted phases of these elements, in the same method. Most of those were relaxed by a learned potential and then loosely by DFT, which in a few left the potential's cell as it was.", "The states at the Fermi level are averaged over about 0.1 eV.", "A label such as La1 counts that element's sites, in the structure's order.", "The formation energy is relative to double hcp La, hcp Mg and grey Sn.", "Our list of phases has no other structure of this formula, so none was compared.", "r²SCAN puts grey tin, the reference for Sn, about 0.1 eV per atom too far below white tin, the metal (against the real difference in Mehl et al., arXiv:2010.07168). So a metal's formation energy can be about 0.1 eV too high for each Sn atom, as our fit to measured intermetallics also finds, with a wide scatter. That changes its energy above the hull only where elemental Sn is a competing phase."], "structure": {"cell": {"a": 12.635, "b": 4.675, "c": 9.507, "beta": 112.15}, "sites": [["La", "2a", 0, 0, 0], ["La", "4i", 0.3794, 0, 0.3117], ["Mg", "4i", 0.3086, 0, 0.6435], ["Sn", "4i", 0.0823, 0, 0.3896], ["Sn", "4i", 0.2893, 0, 0.9369]], "relaxed_in": "r²SCAN", "before_relaxation": {"source": "a calculated one from the Alexandria database", "space_group": "C2/m", "cell": {"a": 12.548, "b": 4.707, "c": 9.524, "beta": 112.31}, "sites": [["La", "2a", 0, 0, 0], ["La", "4i", 0.3769, 0, 0.3111], ["Mg", "4i", 0.3112, 0, 0.645], ["Sn", "4i", 0.0794, 0, 0.3916], ["Sn", "4i", 0.2906, 0, 0.9367]]}}, "values": {"formation_energy_eV_per_atom": -0.73, "energy_above_hull_meV_per_atom": 27, "cohesive_energy_eV_per_atom": 3.87, "band_gap_eV": 0.0, "states_at_fermi_level_per_eV_per_atom": 0.42, "unenhanced_sommerfeld_coefficient_mJ_per_K2_per_mol_of_atoms": 0.99, "density_g_per_cm3": 6.0, "volume_Å3_per_atom": 28.9, "magnetic_order": "none", "formation_energy_with_spin_orbit_eV_per_atom": -0.733, "band_gap_with_spin_orbit_eV": 0.0, "states_at_fermi_level_with_spin_orbit_per_eV_per_atom": 0.42, "dimensions_of_bonding": 3, "is_polar": false, "nearest_neighbours_Å": {"Mg–Sn": 2.79, "La–Sn": 3.31}, "neighbours": {"La1": "8 Sn (4 at 3.42, 2 at 3.45 and 2 at 3.92 Å)", "La2": "7 Sn at 3.31 to 3.57 Å, 4 Mg (2 at 3.47, 1 at 3.59 and 1 at 3.80 Å) and 1 La at 3.73 Å [1 more Sn at 4.09 Å]", "Mg": "4 Sn (2 at 2.79, 1 at 2.89 and 1 at 2.97 Å), 4 La (2 at 3.47, 1 at 3.59 and 1 at 3.80 Å) and 2 Mg at 3.47 Å", "Sn1": "3 Mg (2 at 2.79 and 1 at 2.97 Å), 5 La (2 at 3.34, 1 at 3.45 and 2 at 3.57 Å) and 1 Sn at 3.47 Å [1 more La at 4.09 Å]", "Sn2": "1 Mg at 2.89 Å, 2 Sn at 2.96 Å and 6 La (5 at 3.31 to 3.43 and 1 at 3.92 Å)"}, "lowest_mixture_of_other_formulas": [{"formula": "La4Mg5Sn6", "space_group": "Cmc2_1", "share_of_atoms": 0.667, "formation_energy_eV_per_atom": -0.69, "structure_is_from": "Alexandria"}, {"formula": "LaSn", "space_group": "Cmcm", "share_of_atoms": 0.178, "formation_energy_eV_per_atom": -0.919, "structure_is_from": "the Materials Project"}, {"formula": "La3Sn4", "space_group": "Cmcm", "share_of_atoms": 0.156, "formation_energy_eV_per_atom": -0.861, "structure_is_from": "the Materials Project"}], "energy_above_that_mixture_meV_per_atom": 27}, "notes_on_the_results": {"notes": ["The relaxed crystal is itself among the listed phases, one from Alexandria.", "No lower state came from starting with parallel or opposed spins."]}, "run_times": {"relaxation_and_ground_state": ["The learned potential PET-MAD, first guess at the structure, which DFT may not use (9 atoms): 11 s on 4 vCPUs (AMD EPYC).", "r²SCAN single point, 10 runs (9 atoms): from 10 s (144 k-points, light settings) to 26 s (120 k-points, spin-polarised, light settings) on 4 vCPUs (AMD EPYC), summing to 3.0 min.", "r²SCAN single point, 4 runs: from 11 s (18 atoms, 60 k-points, spin-polarised, light settings) to 20 s (18 atoms, 72 k-points, spin-polarised, light settings) on 16 vCPUs (AMD EPYC), summing to 61 s.", "r²SCAN relaxation (9 atoms, 144 k-points, 7 steps): 13 s on 16 vCPUs (AMD EPYC).", "r²SCAN single point with band energies (9 atoms, 200 k-points, bands at 239 k-points): 22 s on 16 vCPUs (AMD EPYC).", "r²SCAN single point with density of states (9 atoms, 81 k-points, 648-point k-mesh for the density of states): 9 s on 16 vCPUs (AMD EPYC).", "r²SCAN+SOC single point with density of states (9 atoms, 81 k-points, 648-point k-mesh for the density of states): 42 s on 16 vCPUs (AMD EPYC).", "Together these used 52 vCPU-minutes."]}}